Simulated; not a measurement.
{"formula": "BaSrAg2P2", "space_group": "P-3m1", "property": "Seebeck coefficient against doping and temperature", "of": {"carriers": "electrons"}, "method": {"name": "Boltzmann equation at a constant relaxation time, on r²SCAN's bands with spin–orbit coupling and without rVV10", "program": "The DFT code and BoltzTraP2 26.3.1", "known_error": "In our tests on 18 doped crystals with gaps under 1 eV in r²SCAN, it missed 76 measured coefficients by 24 μV/K in the median, and nine in ten by under 100. Our checks add no k-points between the lines that a note describes, so a value can occasionally be off by several times what they show, above all where many bands cross near an edge, as in a supercell."}, "notes": ["The undoped values hang on the gap, and the coefficient above all on the assumption that electrons and holes have the same relaxation time. At 300 K they hold only for a perfect crystal, since a real one's defects can outnumber so few carriers.", "Each mass is that of one parabolic band with as many electrons and the same conductivity or Seebeck coefficient. Those are of the electrons alone, and count the undoped crystal's own among them.", "While one sign of carrier conducts, the coefficient depends on how the relaxation time changes with energy, and not on its length. The second set of values has scattering in proportion to the density of states, which in doped crystals missed measurements by more, nearly always falling short, and sometimes had the wrong sign.", "The highest power factor is sought among the dopings of 10¹⁷ to 10²¹ per cm³ that give the coefficient the carriers' own sign, and leave the Fermi level within 0.5 eV of the gap.", "Doping only moves the Fermi level in the static crystal's bands, which is crude at 10²¹ per cm³. Phonon drag and polarons are left out, and whether the crystal can be so doped or so heated isn't calculated."], "caution": "Some of these results are doubtful; see the notes after them.", "values": {"net_doping_per_cm3": [1e+18, 1e+19, 1e+20, 1e+21], "seebeck_coefficient_microvolt_per_K": {"300 K": [-630, -433, -235, -59], "600 K": [99, -385, -295, -107], "900 K": [123, 19, -297, -142]}, "seebeck_coefficient_with_scattering_by_density_of_states_microvolt_per_K": {"300 K": [-585, -421, -226, -51], "600 K": [346, 143, -267, -92], "900 K": [239, 247, -52, -118]}, "seebeck_coefficient_by_axis_microvolt_per_K": {"a": {"300 K": [-630, -433, -235, -58], "600 K": [88, -389, -294, -105], "900 K": [118, 12, -297, -140]}, "c": {"300 K": [-627, -434, -244, -86], "600 K": [274, -269, -330, -149], "900 K": [191, 124, -313, -198]}}, "conductivity_over_relaxation_time_1e18_per_ohm_m_s": {"300 K": [0.034, 0.34, 3.4, 32], "600 K": [0.24, 0.38, 3.3, 31], "900 K": [1.5, 1.4, 3.3, 30]}, "conductivity_over_relaxation_time_by_axis_1e18_per_ohm_m_s": {"a": {"300 K": [0.05, 0.5, 5.0, 47], "600 K": [0.34, 0.55, 4.8, 45], "900 K": [2.2, 1.9, 4.8, 42]}, "c": {"300 K": [0.0024, 0.024, 0.23, 2.9], "600 K": [0.043, 0.036, 0.27, 3.2], "900 K": [0.28, 0.23, 0.35, 3.7]}}, "undoped_seebeck_coefficient_microvolt_per_K": {"300 K": 360, "600 K": 190, "900 K": 132}, "undoped_seebeck_coefficient_with_scattering_by_density_of_states_microvolt_per_K": {"300 K": 631, "600 K": 335, "900 K": 237}, "undoped_seebeck_coefficient_by_axis_microvolt_per_K": {"a": {"300 K": 342, "600 K": 181, "900 K": 128}, "c": {"300 K": 601, "600 K": 313, "900 K": 196}}, "undoped_conductivity_over_relaxation_time_1e18_per_ohm_m_s": {"300 K": 0.0023, "600 K": 0.27, "900 K": 1.6}, "undoped_conductivity_over_relaxation_time_by_axis_1e18_per_ohm_m_s": {"a": {"300 K": 0.0033, "600 K": 0.38, "900 K": 2.2}, "c": {"300 K": 0.00048, "600 K": 0.053, "900 K": 0.29}}, "undoped_carriers_of_each_sign_per_cm3": {"300 K": 1.5e+16, "600 K": 1.8e+18, "900 K": 1.2e+19}, "fermi_level_above_the_conduction_band_bottom_eV": {"300 K": [-0.13, -0.07, 0.0, 0.13], "600 K": [-0.26, -0.18, -0.06, 0.12], "900 K": [-0.3, -0.27, -0.13, 0.1]}, "conductivity_mass_in_electron_masses": {"300 K": [0.82, 0.82, 0.82, 0.88], "600 K": [0.86, 0.86, 0.86, 0.91], "900 K": [0.9, 0.9, 0.9, 0.95]}, "seebeck_mass_in_electron_masses": {"300 K": [2.9, 2.9, 2.8, 2.0], "600 K": [2.3, 2.3, 2.3, 1.9], "900 K": [2.1, 2.1, 2.1, 1.9]}, "highest_power_factor_over_relaxation_time_1e10_W_per_m_K2_s": {"300 K": 21, "600 K": 41, "900 K": 61}, "doping_at_that_power_factor_per_cm3": {"300 K": 2e+20, "600 K": 4e+20, "900 K": 7e+20}, "seebeck_coefficient_at_that_power_factor_microvolt_per_K": {"300 K": -167, "600 K": -170, "900 K": -166}, "gap_of_these_bands_eV": 0.39}, "structure": {"cell": {"a": 4.438, "c": 8.542}, "sites": [["Ba", "1a", 0, 0, 0], ["Sr", "1b", 0, 0, 0.5], ["Ag", "2d", "1/3", "2/3", 0.2653], ["P", "2d", "1/3", "2/3", 0.7391]], "relaxed_in": "r²SCAN+rVV10", "starting_structure": "a calculated one from the Open Quantum Materials Database"}, "ground_state": {"method": "r²SCAN+rVV10", "program": "dft", "energy_above_hull_meV_per_atom": 0, "magnetic_order": "none"}, "notes_on_the_results": {"notes": ["The undoped crystal's own electrons and holes change the coefficient by 10 μV/K or more up to 10¹⁹ per cm³ at 600 K and up to 10²⁰ at 900 K, and the second set's often at heavier doping and lower temperature too. Those values, of which some even have their sign reversed, hang on the gap, and on giving electrons and holes the same relaxation time. r²SCAN usually makes a gap too narrow. HSE06 gives these bands a gap of 0.72 eV.", "The bands have a gap of 0.39 eV, against a gap of 0.40 eV without spin–orbit coupling.", "Within 0.3 eV of their bottom, the conduction bands have minima at L (3 valleys). Valleys with a barrier of under 15 meV between them count as one. Where two bands cross, the interpolation can make the crossing look like a valley.", "The sums count the calculated bands' states within 1.2 eV of the band edges, with BoltzTraP2's limit on the Fermi function's argument (fd._FD_XMAX) set to 60. For the second set, our script finds the mean squared velocity at each energy in bins of 0.005 meV, on up to eight randomly shifted k-meshes.", "BoltzTraP2 interpolated the bands from 346 k-points that symmetry leaves distinct, and misses further points near the edges by about 1 meV. The crystal's lattice planes lie up to 8.5 Å apart, so each k-point near a band edge was put on a line of 20 across the zone, at right angles to those planes. As a check, the sums were repeated with lines of half as many, and with a Fourier series that is smoother from one line to the next, each time with other random shifts. That changes the given tables of Seebeck coefficients and conductivities by 1% or less, with a coefficient's size taken as at least 86 μV/K and at most 500.", "The values without an axis are for grains of all orientations side by side. It can conduct under 5% as well along c as it does at best, so the coefficient there is of little use, and a few carriers of the other sign can set it.", "The remaining notes are on the crystal's structure and ground state.", "In r²SCAN+rVV10, a gap as narrow as this crystal's is often half the real one, or less."]}, "run_times": {"this_property": ["r²SCAN single point, 2 runs (6 atoms): 12 s (75 k-points) and 18 s (375 k-points) on 4 vCPUs (Intel Xeon).", "r²SCAN single point with band energies, 2 runs (6 atoms, 196 k-points): 25 s (bands at 118 k-points) and 28 s (bands at 38 k-points) on 4 vCPUs (Intel Xeon).", "r²SCAN+SOC single point with band energies, 3 runs (6 atoms, 196 k-points): from 8 s (bands at 32 k-points) to 16 s (bands at 109 k-points) on 16 vCPUs (AMD EPYC), summing to 34 s.", "r²SCAN+SOC single point with band energies (6 atoms, 196 k-points, bands at 9 k-points): 43 s on 4 vCPUs (Intel Xeon).", "r²SCAN+SOC single point with band energies (6 atoms, 196 k-points, bands at 198 k-points): 5.1 min on 4 vCPUs (Intel Xeon).", "BoltzTraP2, band interpolation and Boltzmann transport, 3 runs (6 atoms, 7 bands): from 33 s to 68 s (both of those: 346 irreducible k-points) on 4 vCPUs (AMD EPYC), summing to 2.5 min.", "BoltzTraP2, band interpolation and search for valleys (6 atoms, 7 bands, 154 irreducible k-points): 17 s on 4 vCPUs (AMD EPYC).", "Together these used 49 vCPU-minutes."]}}